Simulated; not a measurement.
{"series": "The ions of Hf(SiH3)₄₋ₙ(NMe2)ₙ, in the gas", "what_changes": "the number of SiH3 ligands that NMe2 replaces, n", "about": "These values are gathered from the members' own records, and the series may have further members that aren't given here. A pair of members is compared in the methods that have both. The methods disagree on it if two put it in opposite orders, each by more than any stated margin, and it's otherwise too close to tell if one is within that margin. Signs are counted likewise. A percentage is null where the mean size is within the margin. Agreement between methods doesn't show that they're right.", "quantities": [{"quantity": "the vertical ionisation energy, in eV", "methods_and_checks": ["Single points in PySCF, in a triple-zeta basis with diffuse functions (quadruple zeta for CCSD(T)), on ωB97X-D3(BJ) structures, with a shared spin–orbit shift and, unless the value is vertical, zero-point energy. A member may never have been made. The check that follows covers only the members that are marked as within it. On 24 measured vertical ionisation energies of transition metals' compounds (d⁰ and d¹⁰ halides and oxides, metallocenes and two carbonyls), ωB97M-V is off by a mean of 0.22 eV (2.3%), which passes the limit of 5% that was set beforehand, as do its trends."], "members": [{"member": "Hf(SiH3)4", "ωB97M-V": 9.03, "PBE0-D3(BJ)": 8.71, "r²SCAN-D4": 8.53, "B2GP-PLYP-D3(BJ)": 8.93, "CCSD(T)": 9.17}, {"member": "Hf(SiH3)(NMe2)3", "ωB97M-V": 8.22, "PBE0-D3(BJ)": 7.68, "r²SCAN-D4": 7.33, "B2GP-PLYP-D3(BJ)": 8.19}, {"member": "Hf(NMe2)4", "ωB97M-V": 7.58, "PBE0-D3(BJ)": 7.06, "r²SCAN-D4": 6.7, "B2GP-PLYP-D3(BJ)": 7.54}], "agreement": {"margin": 0.05, "all methods": {"on_each_member's_sign": {"agree": 3, "disagree": 0}, "on_each_pair's_order": {"agree": 3, "disagree": 0}}, "PBE0-D3(BJ) against ωB97M-V": {"on_each_member's_sign": {"agree": 3, "disagree": 0}, "on_each_pair's_order": {"agree": 3, "disagree": 0}, "mean_difference": -0.46, "mean_absolute_difference_as_percent_of_the_mean_size": 5.6, "mean_absolute_difference_in_changes_between_members_as_percent_of_their_mean_size": 15.2}, "r²SCAN-D4 against ωB97M-V": {"on_each_member's_sign": {"agree": 3, "disagree": 0}, "on_each_pair's_order": {"agree": 3, "disagree": 0}, "mean_difference": -0.757, "mean_absolute_difference_as_percent_of_the_mean_size": 9.1, "mean_absolute_difference_in_changes_between_members_as_percent_of_their_mean_size": 26.9}, "B2GP-PLYP-D3(BJ) against ωB97M-V": {"on_each_member's_sign": {"agree": 3, "disagree": 0}, "on_each_pair's_order": {"agree": 3, "disagree": 0}, "mean_difference": -0.0567, "mean_absolute_difference_as_percent_of_the_mean_size": 0.7, "mean_absolute_difference_in_changes_between_members_as_percent_of_their_mean_size": 4.8}}}, {"quantity": "the adiabatic ionisation energy, in eV", "methods_and_checks": ["Single points in PySCF, in a triple-zeta basis with diffuse functions (quadruple zeta for CCSD(T)), on ωB97X-D3(BJ) structures, with a shared spin–orbit shift and, unless the value is vertical, zero-point energy. A member may never have been made. Each ion has the lowest form that any start reached. Other isomers weren't searched for, and may lie lower. The check that follows covers only the members that are marked as within it. On 23 measured adiabatic ionisation energies of transition metals' compounds (small oxides, carbonyls, Cp compounds and three monofluorides), ωB97M-V is off by a mean of 0.22 eV (2.9%), which passes the limit of 5% that was set beforehand, as do its trends."], "members": [{"member": "Hf(SiH3)4", "note": "Hf(SiH3)4⁺ has 3 new Hf–H contacts at a bonding distance (1.99, 2.06, 2.14 Å) and 1 new Si–Si contact at a bonding distance (2.35 Å). So this value isn't comparable with an intact ion's.", "ωB97M-V": 6.87, "PBE0-D3(BJ)": 6.75, "r²SCAN-D4": 6.73, "B2GP-PLYP-D3(BJ)": 6.89, "CCSD(T)": 7.02}, {"member": "Hf(SiH3)(NMe2)3", "ωB97M-V": 7.54, "PBE0-D3(BJ)": 7.33, "r²SCAN-D4": 7.26, "B2GP-PLYP-D3(BJ)": 7.4}, {"member": "Hf(NMe2)4", "ωB97M-V": 6.95, "PBE0-D3(BJ)": 6.75, "r²SCAN-D4": 6.57, "B2GP-PLYP-D3(BJ)": 6.89}], "agreement": {"margin": 0.05, "all methods": {"on_each_member's_sign": {"agree": 3, "disagree": 0}, "on_each_pair's_order": {"agree": 2, "disagree": 1}}, "PBE0-D3(BJ) against ωB97M-V": {"on_each_member's_sign": {"agree": 3, "disagree": 0}, "on_each_pair's_order": {"agree": 2, "disagree": 0, "too_close_to_tell": 1}, "mean_difference": -0.177, "mean_absolute_difference_as_percent_of_the_mean_size": 2.5, "mean_absolute_difference_in_changes_between_members_as_percent_of_their_mean_size": 13.4}, "r²SCAN-D4 against ωB97M-V": {"on_each_member's_sign": {"agree": 3, "disagree": 0}, "on_each_pair's_order": {"agree": 2, "disagree": 1}, "mean_difference": -0.267, "mean_absolute_difference_as_percent_of_the_mean_size": 3.7, "mean_absolute_difference_in_changes_between_members_as_percent_of_their_mean_size": 35.8}, "B2GP-PLYP-D3(BJ) against ωB97M-V": {"on_each_member's_sign": {"agree": 3, "disagree": 0}, "on_each_pair's_order": {"agree": 2, "disagree": 0, "too_close_to_tell": 1}, "mean_difference": -0.06, "mean_absolute_difference_as_percent_of_the_mean_size": 1.0, "mean_absolute_difference_in_changes_between_members_as_percent_of_their_mean_size": 23.9}}}, {"quantity": "the adiabatic electron affinity, in eV", "methods_and_checks": ["Single points in PySCF, in a triple-zeta basis with diffuse functions (quadruple zeta for CCSD(T)), on ωB97X-D3(BJ) structures, with a shared spin–orbit shift and, unless the value is vertical, zero-point energy. A member may never have been made. Each ion has the lowest form that any start reached. Other isomers weren't searched for, and may lie lower. The check that follows covers only the members that are marked as within it. On 36 measured adiabatic electron affinities of transition metals' compounds (mostly oxides and carbonyls, with only two halides), ωB97M-V is off by a mean of 0.20 eV (9.8%), which passes the limit of 12% that was set beforehand, as do its trends."], "members": [{"member": "Hf(SiH3)4", "ωB97M-V": 2.3, "PBE0-D3(BJ)": 2.24, "r²SCAN-D4": 2.23, "B2GP-PLYP-D3(BJ)": 2.09, "CCSD(T)": 2.21}, {"member": "Hf(SiH3)(NMe2)3", "note": "In ωB97M-V the anion lies above the neutral and a free electron, so it's at best metastable.", "ωB97M-V": -0.22, "PBE0-D3(BJ)": -0.18, "r²SCAN-D4": -0.14, "B2GP-PLYP-D3(BJ)": -0.35}, {"member": "Hf(NMe2)4", "note": "In ωB97M-V the anion lies above the neutral and a free electron, so it's at best metastable.", "ωB97M-V": -0.72, "PBE0-D3(BJ)": -0.66, "r²SCAN-D4": -0.55, "B2GP-PLYP-D3(BJ)": -0.73}], "agreement": {"margin": 0.05, "all methods": {"on_each_member's_sign": {"agree": 3, "disagree": 0}, "on_each_pair's_order": {"agree": 3, "disagree": 0}}, "PBE0-D3(BJ) against ωB97M-V": {"on_each_member's_sign": {"agree": 3, "disagree": 0}, "on_each_pair's_order": {"agree": 3, "disagree": 0}, "mean_difference": 0.0133, "mean_absolute_difference_as_percent_of_the_mean_size": 4.9, "mean_absolute_difference_in_changes_between_members_as_percent_of_their_mean_size": 4.0}, "r²SCAN-D4 against ωB97M-V": {"on_each_member's_sign": {"agree": 3, "disagree": 0}, "on_each_pair's_order": {"agree": 3, "disagree": 0}, "mean_difference": 0.06, "mean_absolute_difference_as_percent_of_the_mean_size": 9.9, "mean_absolute_difference_in_changes_between_members_as_percent_of_their_mean_size": 7.9}, "B2GP-PLYP-D3(BJ) against ωB97M-V": {"on_each_member's_sign": {"agree": 3, "disagree": 0}, "on_each_pair's_order": {"agree": 3, "disagree": 0}, "mean_difference": -0.117, "mean_absolute_difference_as_percent_of_the_mean_size": 10.8, "mean_absolute_difference_in_changes_between_members_as_percent_of_their_mean_size": 6.6}}}, {"quantity": "the peak of the total cross section for ionisation by electrons, in Å²", "methods_and_checks": ["The binary-encounter-Bethe (BEB) model, on PySCF's Hartree–Fock orbitals with its threshold moved to DFT's ionisation energy, or on G₀W₀'s levels from ωB97X-D3(BJ). Both have core potentials beyond Ne. On 1 measured peak cross section of a transition metal's compound, BEB on Hartree–Fock's levels is off by 0.30 Å² (2.0%), but that is too few to judge."], "members": [{"member": "Hf(SiH3)4", "BEB on Hartree–Fock's levels": 23.4, "BEB on G₀W₀'s levels": 24.9}, {"member": "Hf(SiH3)(NMe2)3", "BEB on Hartree–Fock's levels": 31.5, "BEB on G₀W₀'s levels": 36.2}, {"member": "Hf(NMe2)4", "BEB on Hartree–Fock's levels": 35.7, "BEB on G₀W₀'s levels": 40.8}], "agreement": {"BEB on G₀W₀'s levels against BEB on Hartree–Fock's levels": {"on_each_member's_sign": {"agree": 3, "disagree": 0}, "on_each_pair's_order": {"agree": 3, "disagree": 0}, "mean_difference": 3.77, "mean_absolute_difference_as_percent_of_the_mean_size": 12.5, "mean_absolute_difference_in_changes_between_members_as_percent_of_their_mean_size": 29.3}}}, {"quantity": "the mean static electronic polarisability, in Å³", "methods_and_checks": ["ωB97M-V without its VV10 term, in PySCF, with all electrons in x2c-TZVPPall and diffuse functions. The polarisability is the electronic part alone, from the dipole in small static fields. The check that follows covers only the members that are marked as within it. On 16 measured polarisabilities (of hydrides, halides, three metallocenes and OsO4), ωB97M-V is off by a mean of 0.31 Å³ (3.6%), which passes the limit of 6% that was set beforehand, as do its trends."], "members": [{"member": "Hf(SiH3)4", "ωB97M-V": 26.8}, {"member": "Hf(SiH3)(NMe2)3", "ωB97M-V": 27.2}, {"member": "Hf(NMe2)4", "ωB97M-V": 27.3}]}]}